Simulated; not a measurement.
{"formula": "K3Ag2FeF9", "space_group": "C2/m", "property": "magnetocrystalline anisotropy and orbital moments", "method": {"name": "r²SCAN with spin–orbit coupling, by second variation with a local stand-in for r²SCAN's exchange–correlation kernel in the spins' response", "program": "dft", "known_error": "On 20 ferromagnetic metals in our tests, given their measured structures and orders, it had the measured easy direction for 15 and the anisotropy constant within a factor of two for 10, but another order can reverse its sign."}, "notes": ["The finest k-mesh has 1,440 points, with 132 empty bands and a smearing of 0.1 eV.", "An element's sites are numbered as they come in the structure.", "The remaining notes are on the crystal's structure and ground state.", "r²SCAN+U can choose the wrong magnetic order, or give one to a crystal that really has none."], "caution": "The crystal's structure or ground state is in some doubt; see the notes after the results.", "structure": {"cell": {"a": 10.222, "b": 6.12, "c": 7.449, "beta": 92.01}, "sites": [["K", "2a", 0, 0, 0], ["K", "4i", 0.3298, 0, 0.287], ["Ag", "4i", 0.3355, 0, 0.8117], ["Fe", "2c", 0, 0, 0.5], ["F", "2b", 0, 0.5, 0], ["F", "4e", 0.25, 0.25, 0], ["F", "4i", 0.184, 0, 0.5842], ["F", "8j", 0.0386, 0.2214, 0.3243]], "relaxed_in": "r²SCAN+U (U = 2.5 eV on Fe)", "starting_structure": "a calculated one from the Alexandria database"}, "values": {"anisotropy_constant_MJ_per_m3": null}, "ground_state": {"method": "r²SCAN+U", "program": "dft", "energy_above_hull_meV_per_atom": 17, "magnetic_order": "ferrimagnetic"}, "notes_on_the_results": {"notes": ["None of the figures below is given as a value, since it is an oxide or a halide that comes out as a metal, which is often false and then spoils the anisotropy.", "Spin–orbit coupling is added to the collinear state by second variation. In r²SCAN the spin moments within atomic spheres are Ag −0.27, Fe 3.97, F1 −0.14, F2 −0.07, F4 0.09, F3 0.07 μB. This calculation leaves out the U, so its moments and gap differ from the ground state's. The net spin moment gives μ₀M = 0.20 T.", "The easiest direction comes out as [0.84 0 1]. Spins along [−0.63 0 1] cost 0.333 meV per magnetic atom more, and along b, the hardest, 0.355. The barrier between the first two is K = 0.229 MJ/m³, to within about 0.001 from the k-points and their smearing.", "Orbital moments within atomic spheres, in second variation, with the spins along [0.84 0 1] and then along [−0.63 0 1], and positive where parallel to the atom's spin: Ag 0.032 and 0.077; Fe 0.008 and 0.007; F1 0.000 and −0.008; F2 −0.002 and −0.002; F3 0.000 and 0.002 μB.", "The remaining notes are on the crystal's structure and ground state.", "The crystal's relaxation moved far from the starting structure.", "The crystal's relaxation began in space group P-3m1 with 15 atoms in the primitive cell, and didn't keep that symmetry.", "The crystal comes out as a metal with its U, which suits insulators: a U favours moments, and an order of charges or orbitals that would open a gap can be missed."]}, "run_times": {"this_property": ["r²SCAN single point with force-theorem magnetic anisotropy, 2 runs (15 atoms, 180 k-points, spin-polarised): 1.9 min and 2.0 min (1,440-point k-mesh for the non-self-consistent bands) on 16 vCPUs.", "pymatgen, Ewald sums of magnetic dipoles: 1 s on 4 vCPUs (AMD EPYC).", "Together these used 64 vCPU-minutes."]}}